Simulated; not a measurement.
{"material": "amorphous SiO₂/largely crystalline HfO₂ with an oxide layer of 75% Sm and 25% P", "family": "dipole layers between amorphous silica and largely crystalline hafnia", "design": {"dopant": "Sm", "codopant": "P", "share": 25}, "added_cations_1e14_per_cm2": {"P": 1.81, "Sm": 5.44}, "method": "Learned potentials made this structure. NEP89 quenched the two films, and PET-MAD relaxed them, and then, with every mass set to 25 u, melted the middle of the stack at 5000 K, held it at 3200 K for 4.5 ps, cooled it to 1400 K in 9 ps and then to 100 K, and relaxed it. r²SCAN in our DFT code at 500 eV (PAW, Γ point, dipole correction) then relaxed it for up to 12 steps, towards 0.12 eV/Å. Atoms tagged 0 stayed where the potentials put them, and those tagged 2 moved as one body. The undoped stacks' and crystalline oxides' values were calculated beforehand in our DFT code, with the same PAW files. A threshold shift is the vacuum step of a blank, which is the same stack with a layer of HfO₂, less this stack's. The learned potential is poor for open 4f shells, so it melted Y in place of Sm, and only the DFT relaxation tells the two apart. There Sm is trivalent, with its 4f electrons held in the core, so their levels are left out of the gap. In trials with P alone, no chain of bonds joined the silica to the hafnia in 3 of 16 cells. The shift of such a cell is that of two separate faces with the oxide between them, and not of a bonded gate stack.", "check_against_measurements": "This method missed its check: for six elements, differences between mean shifts were 0.32 V off, where 0.25 was allowed and predicting no change gives 0.44. That supports a large change's direction, and not its size. The other quantities are unchecked. No measured shift was compared for P. No measured shift was compared for Sm.", "limits": "There is no silicon channel, gate metal or fixed charge, and the layer was put at the interface by hand. The potentials have no explicit long-range electrostatics. PET-MAD's energies favour large dipoles more than r²SCAN's do, so it probably exaggerates differences between layers. The slab's free faces can set its gap. The melt's height is fixed by an assumed volume for each oxide, which the added thickness mostly repeats.", "note": "This is one small glass. Its step scatters from glass to glass by 0.6 to 1.2 V, depending on the layer, so only the mean of many is a prediction. A state's shares are as our DFT code divides it among the atoms, and another division would give other shares.", "caution": "Some of these results are doubtful; see the notes after them.", "zero_of_the_shifts": "The blank only adds HfO₂ to HfO₂, which should shift nothing, yet its vacuum step lies 0.26 ± 0.05 V from that of the stack with no layer, for an unknown cause. So the zero of these shifts is unsure by about that much, and those from the blank were mostly more negative than the measured ones.", "threshold_shift_of_all_cells_V": {"mean": -0.531, "standard_error": 0.08, "cells": 126, "mean_from_the_stack_with_no_layer": -0.278}, "r2SCAN": {"vacuum_step_hafnia_less_silica_eV": -1.48, "slab_gap_eV": 3.52, "highest_filled_state_shares": {"Si": 0.03, "O": 0.94, "Hf": 0.0, "P": 0.0, "Sm": 0.03}, "lowest_empty_state_shares": {"Si": 0.0, "O": 0.4, "Hf": 0.6, "P": 0.0, "Sm": 0.0}, "threshold_shift_V": 0.239, "largest_force_left_eV_per_angstrom": 0.489, "dopants": {"P": {"effective_coordination_number": 3.89, "oxygen_bond_angstrom": 1.534, "share_of_its_oxygens_on_Si": 0.0, "share_of_its_oxygens_on_Hf": 0.5}, "Sm": {"effective_coordination_number": 4.93, "oxygen_bond_angstrom": 2.3, "share_of_its_oxygens_on_Si": 0.46, "share_of_its_oxygens_on_Hf": 0.5}}, "Si_O_Si_bridges": 41, "oxygens_on_one_Si": 14, "O_O_bonds": 0}, "structure_from_the_learned_potentials": {"cell_angstrom": [10.5, 10.5, 30.0], "elements": "Si Si O O O O Si Si O Si Si Si O O Si O O O O O Si Si Si O Si Si O O Si Si O Si O O O O O Si Si O O O O O O O O O O O Si O Si O O O Si O O O Si O O O O O O O O Si Si O O O O O Hf Hf Hf O O O Hf O O O O O Hf O Hf O Hf O O O O Hf O O Hf O Hf Hf Hf O O Hf Hf O Hf O O O O O Hf O O O O O Hf Hf Hf O Hf O Hf O O O O O O Hf O O O O O Hf O Hf P O Sm O Sm Sm O O P O Sm O O O O Sm O O O O Sm O", "tags": "1110111010001000001010101001111100010000111001100100101001011110011001011121111112121222212121211222122211121122221211122121211222111122222211211111111111111111111111", "positions_angstrom": [[1.591, 9.618, 12.646], [8.173, 1.052, 9.459], [1.946, 5.733, 9.776], [2.651, 1.291, 7.444], [8.971, 9.072, 12.081], [8.446, 6.562, 12.437], [5.315, 10.293, 16.256], [8.625, 1.405, 6.335], [4.249, 4.799, 10.823], [2.862, 2.906, 7.375], [1.826, 6.92, 8.728], [10.411, 3.842, 6.285], [5.007, 4.898, 13.325], [6.499, 3.457, 7.608], [7.624, 4.631, 7.652], [4.256, 3.054, 6.453], [7.015, 5.874, 6.828], [8.949, 10.359, 5.912], [5.385, 10.382, 14.673], [7.37, 8.236, 5.787], [9.416, 0.111, 12.171], [3.783, 0.12, 7.482], [2.801, 4.448, 10.2], [3.461, 9.398, 6.451], [7.819, 7.971, 11.927], [7.291, 8.768, 8.993], [8.755, 1.414, 7.978], [8.257, 4.637, 14.197], [9.084, 5.138, 12.877], [7.822, 3.974, 10.524], [6.692, 2.314, 14.584], [3.954, 4.791, 14.574], [2.096, 7.242, 5.582], [6.136, 8.044, 8.103], [7.091, 1.838, 5.849], [2.512, 6.341, 12.905], [9.135, 4.276, 7.198], [0.604, 6.722, 6.069], [6.324, 7.329, 6.639], [3.176, 3.6, 8.833], [0.428, 0.334, 12.746], [0.725, 8.381, 13.189], [7.528, 2.418, 10.092], [7.843, 4.937, 9.216], [9.776, 2.42, 5.703], [7.495, 7.902, 10.323], [1.623, 8.354, 9.417], [1.421, 3.504, 6.868], [3.222, 7.095, 7.904], [9.078, 4.164, 11.536], [3.409, 7.758, 6.426], [8.639, 8.682, 8.034], [5.154, 4.013, 11.918], [4.869, 7.239, 5.918], [3.969, 8.117, 10.74], [10.0, 7.893, 5.804], [8.78, 8.806, 6.385], [2.214, 10.038, 11.189], [7.026, 10.352, 9.241], [6.629, 4.43, 11.487], [1.732, 4.928, 12.873], [4.674, 3.888, 15.722], [1.953, 3.98, 11.54], [5.224, 0.85, 7.257], [3.758, 9.966, 8.943], [0.175, 5.151, 13.256], [4.913, 2.464, 12.129], [0.204, 5.249, 5.448], [0.657, 6.54, 7.686], [2.932, 9.123, 10.063], [5.748, 2.313, 6.736], [9.247, 0.647, 10.611], [4.082, 2.603, 19.655], [6.38, 2.624, 20.932], [7.958, 2.465, 24.546], [3.736, 10.425, 19.541], [6.924, 4.035, 15.534], [4.959, 4.246, 20.426], [4.902, 7.571, 20.49], [8.949, 8.498, 17.339], [9.523, 2.139, 19.555], [2.708, 5.969, 24.54], [3.042, 9.418, 17.995], [10.4, 2.468, 24.489], [1.195, 0.263, 18.464], [7.96, 5.963, 24.541], [2.701, 9.468, 24.544], [10.353, 7.72, 22.532], [9.104, 7.716, 24.119], [3.813, 5.205, 18.02], [6.518, 9.464, 23.019], [1.131, 2.428, 20.939], [9.105, 0.714, 24.121], [0.79, 6.053, 20.766], [7.631, 4.211, 22.729], [8.337, 0.771, 13.219], [9.244, 9.808, 20.048], [3.852, 0.716, 24.119], [5.104, 0.715, 22.534], [7.633, 0.712, 22.733], [0.061, 4.038, 20.253], [5.104, 7.714, 22.532], [3.852, 7.717, 24.116], [3.854, 4.217, 24.121], [0.227, 0.657, 20.324], [6.034, 9.377, 20.791], [1.326, 4.374, 18.785], [1.268, 5.969, 23.013], [4.708, 6.696, 16.992], [6.724, 0.907, 19.11], [6.518, 5.963, 23.018], [7.632, 7.716, 22.731], [5.104, 4.215, 22.536], [10.355, 0.716, 22.533], [8.355, 7.373, 19.86], [10.401, 5.968, 24.486], [2.238, 6.18, 18.994], [6.492, 5.757, 16.708], [3.198, 8.017, 19.551], [2.382, 7.72, 22.725], [2.383, 0.719, 22.728], [1.087, 9.394, 20.93], [6.517, 2.462, 23.019], [7.655, 2.697, 19.048], [1.265, 9.469, 23.014], [8.644, 4.486, 19.734], [5.168, 0.87, 20.382], [10.396, 9.469, 24.488], [1.268, 2.468, 23.016], [2.707, 2.468, 24.545], [6.233, 4.198, 18.843], [6.24, 5.956, 20.838], [0.378, 7.42, 18.553], [7.797, 2.884, 16.97], [5.143, 9.464, 24.487], [9.105, 4.213, 24.116], [5.149, 2.464, 24.493], [5.15, 5.968, 24.492], [7.953, 9.465, 24.552], [2.383, 4.218, 22.729], [3.64, 5.79, 20.551], [7.435, 5.897, 18.803], [10.354, 4.214, 22.531], [10.151, 7.938, 20.46], [9.854, 7.282, 17.299], [5.898, 7.428, 18.674], [6.075, 0.892, 12.988], [2.676, 7.394, 17.259], [8.17, 1.001, 15.52], [3.499, 2.899, 17.515], [4.658, 8.84, 16.774], [2.497, 4.195, 14.185], [1.012, 0.646, 16.918], [1.774, 9.924, 16.315], [1.835, 7.712, 14.826], [2.999, 9.246, 13.504], [4.284, 0.778, 17.058], [0.138, 7.137, 16.033], [9.055, 5.998, 17.556], [7.484, 9.322, 18.825], [10.069, 0.69, 16.5], [3.972, 6.378, 15.086], [6.451, 8.41, 12.675], [6.871, 10.273, 16.769], [4.387, 7.614, 12.671], [1.706, 1.976, 16.71]]}, "structure_after_r2SCAN": {"cell_angstrom": [10.5, 10.5, 30.0], "elements": "Si Si O O O O Si Si O Si Si Si O O Si O O O O O Si Si Si O Si Si O O Si Si O Si O O O O O Si Si O O O O O O O O O O O Si O Si O O O Si O O O Si O O O O O O O O Si Si O O O O O Hf Hf Hf O O O Hf O O O O O Hf O Hf O Hf O O O O Hf O O Hf O Hf Hf Hf O O Hf Hf O Hf O O O O O Hf O O O O O Hf Hf Hf O Hf O Hf O O O O O O Hf O O O O O Hf O Hf P O Sm O Sm Sm O O P O Sm O O O O Sm O O O O Sm O", "tags": "1110111010001000001010101001111100010000111001100100101001011110011001011121111112121222212121211222122211121122221211122121211222111122222211211111111111111111111111", "positions_angstrom": [[1.436, 9.59, 12.489], [8.184, 1.018, 9.434], [1.871, 5.717, 9.754], [2.651, 1.291, 7.444], [8.678, 9.142, 12.329], [8.643, 6.494, 12.306], [4.863, 10.122, 15.716], [8.625, 1.405, 6.335], [4.151, 4.965, 10.791], [2.862, 2.906, 7.375], [1.826, 6.92, 8.728], [10.411, 3.842, 6.285], [4.981, 4.76, 13.295], [6.499, 3.457, 7.608], [7.624, 4.631, 7.652], [4.256, 3.054, 6.453], [7.015, 5.874, 6.828], [8.949, 10.359, 5.912], [5.114, 10.182, 14.129], [7.37, 8.236, 5.787], [9.294, 0.12, 12.136], [3.783, 0.12, 7.482], [2.753, 4.45, 10.142], [3.461, 9.398, 6.451], [7.804, 7.834, 11.946], [7.291, 8.768, 8.993], [8.755, 1.414, 7.978], [8.141, 4.548, 14.06], [9.05, 5.022, 12.808], [7.798, 3.927, 10.482], [6.344, 2.31, 14.273], [3.771, 4.593, 14.39], [2.096, 7.242, 5.582], [6.136, 8.044, 8.103], [7.091, 1.838, 5.849], [2.395, 6.085, 12.648], [9.135, 4.276, 7.198], [0.604, 6.722, 6.069], [6.324, 7.329, 6.639], [3.176, 3.6, 8.833], [0.276, 0.248, 12.788], [0.618, 8.216, 12.466], [7.504, 2.354, 10.1], [7.843, 4.937, 9.216], [9.776, 2.42, 5.703], [7.544, 7.939, 10.334], [1.655, 8.351, 9.44], [1.421, 3.504, 6.868], [3.222, 7.095, 7.904], [9.055, 4.033, 11.492], [3.409, 7.758, 6.426], [8.639, 8.682, 8.034], [5.082, 4.091, 11.771], [4.869, 7.239, 5.918], [3.981, 8.295, 10.867], [10.0, 7.893, 5.804], [8.78, 8.806, 6.385], [2.181, 10.176, 11.154], [7.026, 10.352, 9.241], [6.59, 4.431, 11.404], [1.637, 4.676, 12.678], [4.395, 3.753, 15.618], [1.847, 3.78, 11.335], [5.224, 0.85, 7.257], [3.758, 9.966, 8.943], [0.141, 5.004, 13.238], [4.711, 2.563, 11.781], [0.204, 5.249, 5.448], [0.657, 6.54, 7.686], [2.914, 9.186, 10.089], [5.748, 2.313, 6.736], [9.266, 0.511, 10.53], [3.686, 2.445, 19.316], [5.968, 2.626, 20.561], [7.544, 2.454, 24.174], [3.965, 9.966, 18.888], [6.645, 4.013, 15.258], [4.52, 4.265, 20.004], [4.388, 7.679, 20.114], [8.293, 8.109, 16.944], [9.143, 2.149, 19.238], [2.294, 5.959, 24.167], [2.677, 9.211, 17.511], [9.985, 2.457, 24.116], [1.1, 0.355, 18.242], [7.546, 5.953, 24.168], [2.287, 9.458, 24.171], [9.939, 7.71, 22.16], [8.69, 7.706, 23.746], [3.48, 5.077, 17.871], [6.103, 9.454, 22.646], [0.755, 2.422, 20.582], [8.691, 0.703, 23.748], [0.394, 6.024, 20.382], [7.216, 4.201, 22.357], [8.229, 1.028, 12.983], [8.931, 9.774, 19.569], [3.437, 0.705, 23.746], [4.689, 0.704, 22.162], [7.218, 0.702, 22.36], [-0.351, 4.003, 19.902], [4.69, 7.703, 22.159], [3.437, 7.707, 23.743], [3.44, 4.206, 23.748], [-0.16, 0.652, 19.976], [5.746, 9.355, 20.539], [0.936, 4.278, 18.43], [0.854, 5.959, 22.64], [4.37, 6.525, 16.714], [6.385, 0.928, 18.776], [6.104, 5.953, 22.645], [7.217, 7.705, 22.358], [4.689, 4.204, 22.163], [9.941, 0.705, 22.16], [7.99, 7.337, 19.6], [9.986, 5.958, 24.113], [1.839, 6.102, 18.677], [6.182, 5.731, 16.376], [2.568, 8.004, 19.25], [1.967, 7.709, 22.352], [1.968, 0.708, 22.355], [0.706, 9.406, 20.586], [6.102, 2.451, 22.646], [7.276, 2.714, 18.753], [0.851, 9.459, 22.641], [8.202, 4.464, 19.534], [4.826, 0.83, 20.008], [9.981, 9.459, 24.116], [0.854, 2.457, 22.643], [2.292, 2.458, 24.172], [5.864, 4.194, 18.495], [5.78, 5.962, 20.466], [-0.074, 7.384, 18.123], [7.472, 2.863, 16.68], [4.728, 9.454, 24.114], [8.69, 4.202, 23.744], [4.734, 2.454, 24.12], [4.736, 5.958, 24.119], [7.539, 9.454, 24.179], [1.968, 4.207, 22.357], [3.22, 5.834, 20.253], [7.063, 5.885, 18.548], [9.94, 4.203, 22.158], [9.801, 7.932, 20.066], [9.372, 7.047, 16.944], [5.425, 7.374, 18.357], [5.936, 0.954, 12.52], [2.321, 7.217, 16.932], [7.848, 0.953, 15.291], [2.927, 2.71, 17.169], [4.269, 8.627, 16.197], [2.4, 3.885, 13.928], [0.545, 0.494, 16.728], [1.174, 9.723, 16.119], [1.291, 7.326, 14.329], [2.578, 9.174, 13.598], [3.739, 0.559, 16.457], [-0.43, 6.924, 15.633], [8.75, 5.705, 17.352], [7.026, 9.281, 18.445], [9.542, 0.424, 16.686], [3.606, 6.158, 14.864], [6.424, 7.924, 12.74], [6.343, 10.242, 16.385], [4.262, 7.661, 12.875], [1.084, 1.81, 16.2]]}, "notes_on_the_results": {"known_limit": "Where our DFT code holds a lanthanide's 4f shell in the core, it uses pslibrary's PAW files with an added f projector. That projector was set by agreement with VASP, so a repeat in VASP isn't wholly independent. "}, "run_times": ["melt and quench of 2 cells with the learned potential PET-MAD, 64 runs (166 atoms): 2,978 to 6,451 s each on 4 vCPUs (AMD EPYC, Intel Xeon).", "r²SCAN relaxation in our DFT code, 128 runs (166 atoms): 169 to 1,270 s each on 16 vCPUs (AMD EPYC, Intel Xeon).", "HSE06 single point in our DFT code, 3 runs (166 atoms): 434 to 578 s each on 16 vCPUs (AMD EPYC)."]}